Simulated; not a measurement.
{"guest": "N", "face": "Rh(110)", "about": "N in place of Rh, from the face inwards. That bears on whether it gathers at the face of a growing film of Rh, or is buried in it.", "method": "Plane-wave PAW DFT in VASP 6.6.1, with its usual datasets at 450 eV. rev-vdW-DF2 made the structures, from the proposals of the learned potential PET-MAD. RPBE, BEEF-vdW and r²SCAN+rVV10 are single points on those, with all lengths scaled to each one's own lattice. The face is an ideal one, in a small cell with no other defect, and energies are electronic unless they say otherwise. The slab is Rh48, 9.3 Å thick with its lowest 12 atoms held, in a cell of 0.61 nm² by 22.9 Å. Its k-mesh is 3×3 for structures and 4×4 shifted for energies, which are extrapolated from a Gaussian smearing of 0.2 eV, and have a dipole correction. The slab's runs have no spin, and each state was tested for a magnet from one start in rev-vdW-DF2. Against rev-vdW-DF2's, lengths are +1.2% in RPBE, +1.2% in BEEF-vdW, -0.3% in r²SCAN+rVV10. The guest is counted from NH3 less 3/2 H2, in the gas, and the atom that it replaces from solid Rh.", "search": "One Rh atom was replaced in each of 4 of its planes. At each site, PET-MAD relaxed 32 starts up to 1.5 Å off the site, and DFT the lowest one or two that stayed within 2.4 Å of it and left the other atoms on theirs. Any structure in which whole planes of the film had slid was set aside, even if lower, since these values are for the unfaulted film. The guest may be lower between the atoms, on top of the face, or where a neighbour has filled the site, none of which is sought here, and nor is any barrier.", "known_errors": ["Our check against measurements, mostly quoted ones, had only lone atoms in pure metals, with no halogen and only two on a lattice site. It added the interstitials' zero-point energies. For the deepest H's energy against the enthalpy of solution in the bulk, in 14 cases (H), rev-vdW-DF2 was off by a mean 0.11 eV (24% of their mean size), and by 21% in the changes between them, which met our mark. The first figure is 42% in RPBE, 52% in BEEF-vdW and 23% in r²SCAN+rVV10. For the face's state against the deepest, beside the enthalpy of segregation, in 15 cases (C, S, Si and H), rev-vdW-DF2 was off by a mean 0.29 eV (23% of their mean size), and by 56% in the changes between them, which missed our mark. The first figure is 25% in RPBE, 25% in BEEF-vdW and 30% in r²SCAN+rVV10. Those on a lattice site were off by 0.70 eV (50%) and 0.75 eV (79%), against measurements that we had marked beforehand as weak.", "In random samples, the differences between a case's states and tops moved by a mean 0.01 eV (1% of their mean size) and at most 0.10 eV, in 174 cases, with two more k-points each way in rev-vdW-DF2. Lone atoms' formation energies then moved by a mean 0.01 eV (1% of their mean size) and at most 0.14 eV, in 171 cases. The Bader charges' grid wasn't tested.", "Our DFT code, a second code with its own datasets, differed on the energies between states and tops by a mean 0.02 eV (1% of their mean size) and at most 0.14 eV, in 122 cases, and in r²SCAN+rVV10 by a mean 0.02 eV (1% of their mean size) and at most 0.15 eV, in 122 cases. It didn't repeat the formation energies.", "On lattice sites, a larger slab moved those differences in rev-vdW-DF2 by a mean 0.11 eV (13% of their mean size) and at most 0.53 eV, in 18 cases, and the formation energies by a mean 0.09 eV (5% of their mean size) and at most 0.59 eV, in 20 cases.", "Between the atoms, a larger slab moved those differences in rev-vdW-DF2 by a mean 0.08 eV (4% of their mean size) and at most 0.37 eV, in 9 cases, and the formation energies by a mean 0.05 eV (4% of their mean size) and at most 0.20 eV, in 9 cases.", "With three times the starts, on the same potential, 1 of 119 states and 1 of 15 tops were new or over 0.05 eV lower."], "sites": [{"site_under_the_outermost_atoms_Å": 0.0, "the_guest_lies": "beside or over the vacancy, rather than in it", "formation_energy_eV": {"rev-vdW-DF2": 1.29, "RPBE": 1.58, "BEEF-vdW": 1.38, "r²SCAN+rVV10": 1.4, "range": "0.29 eV, 21% of their mean size", "signs": "agree"}, "energy_over_that_at_5.2_Å_eV": {"rev-vdW-DF2": -2.11, "RPBE": -1.97, "BEEF-vdW": -2.04, "r²SCAN+rVV10": -2.14, "range": "0.17 eV, 8% of their mean size", "signs": "agree"}, "in_rev-vdW-DF2": {"move_off_the_site_Å": 2.12, "height_over_the_clean_face's_outermost_atoms_Å": 0.12, "nearest_neighbours_Å": {"Rh": [1.86, 1.91, 1.91]}, "bader_charge_e": -0.65, "largest_move_of_a_film_atom_Å": 0.22, "it_and_its_neighbours_Å": "N 0.00 0.00 0.12; Rh -1.76 -0.62 0.14; Rh 0.70 -1.21 -1.18; Rh -0.22 1.38 -1.18"}}, {"site_under_the_outermost_atoms_Å": 1.2, "the_guest_lies": "beside or over the vacancy, rather than in it", "formation_energy_eV": {"rev-vdW-DF2": 1.74, "RPBE": 2.02, "BEEF-vdW": 1.88, "r²SCAN+rVV10": 1.79, "range": "0.28 eV, 15% of their mean size", "signs": "agree"}, "energy_over_that_at_5.2_Å_eV": {"rev-vdW-DF2": -1.66, "RPBE": -1.53, "BEEF-vdW": -1.54, "r²SCAN+rVV10": -1.74, "range": "0.21 eV, 13% of their mean size", "signs": "agree"}, "in_rev-vdW-DF2": {"move_off_the_site_Å": 1.6, "height_over_the_clean_face's_outermost_atoms_Å": 0.34, "nearest_neighbours_Å": {"Rh": [1.89, 1.89, 1.91]}, "bader_charge_e": -0.69, "largest_move_of_a_film_atom_Å": 0.62, "it_and_its_neighbours_Å": "N 0.00 0.00 0.34; Rh -1.77 0.59 0.02; Rh 1.39 1.24 -0.02; Rh -0.62 -1.77 -0.02"}}, {"site_under_the_outermost_atoms_Å": 4.0, "the_guest_lies": "beside or over the vacancy, rather than in it", "formation_energy_eV": {"rev-vdW-DF2": 3.43, "RPBE": 3.62, "BEEF-vdW": 3.48, "r²SCAN+rVV10": 3.56, "range": "0.19 eV, 5% of their mean size", "signs": "agree"}, "energy_over_that_at_5.2_Å_eV": {"rev-vdW-DF2": 0.04, "RPBE": 0.07, "BEEF-vdW": 0.06, "r²SCAN+rVV10": 0.03, "range": "0.04 eV, of values near zero", "signs": "too near zero to tell"}, "in_rev-vdW-DF2": {"move_off_the_site_Å": 2.03, "height_over_the_clean_face's_outermost_atoms_Å": -2.47, "nearest_neighbours_Å": {"Rh": [1.96, 1.97, 1.97, 1.98, 2.02]}, "bader_charge_e": -0.77, "largest_move_of_a_film_atom_Å": 0.15, "it_and_its_neighbours_Å": "N 0.00 0.00 -2.47; Rh 0.45 -1.29 -1.06; Rh -1.87 -0.60 -2.62; Rh 1.83 0.72 -2.62; Rh -0.48 1.37 -1.12; Rh 0.45 -1.26 -3.98"}}, {"site_under_the_outermost_atoms_Å": 5.2, "the_guest_lies": "beside or over the vacancy, rather than in it", "formation_energy_eV": {"rev-vdW-DF2": 3.39, "RPBE": 3.55, "BEEF-vdW": 3.42, "r²SCAN+rVV10": 3.54, "range": "0.16 eV, 5% of their mean size", "signs": "agree"}, "in_rev-vdW-DF2": {"move_off_the_site_Å": 1.82, "height_over_the_clean_face's_outermost_atoms_Å": -3.95, "nearest_neighbours_Å": {"Rh": [1.96, 1.97, 1.97, 1.97, 1.99]}, "bader_charge_e": -0.77, "largest_move_of_a_film_atom_Å": 0.1, "it_and_its_neighbours_Å": "N 0.00 0.00 -3.95; Rh -1.85 -0.65 -3.97; Rh 1.85 0.66 -3.97; Rh -0.48 1.35 -5.30; Rh 0.46 -1.30 -2.54; Rh -0.47 1.33 -2.54"}}], "doubts": ["Some of these results are doubtful; see the notes after them."], "notes_on_the_results": {"doubts": ["The state at 0.0 Å isn't the lowest that was found. A structure with the guest over 2.4 Å from the site lies 0.31 eV lower, in rev-vdW-DF2 on the structures' mesh, and such structures weren't sought for themselves.", "The state at 1.2 Å isn't the lowest that was found. A structure with one of the film's atoms moved by over 1.5 Å lies 0.77 eV lower, in rev-vdW-DF2 on the structures' mesh, and such structures weren't sought for themselves."]}, "run_times": ["rev-vdW-DF2 single points on a crystal at several volumes in VASP (1 atoms): 361 s on 16 vCPUs (AMD EPYC).", "RPBE single points on a crystal at several volumes in VASP (1 atoms): 28 s on 16 vCPUs (Intel Xeon).", "BEEF-vdW single points on a crystal at several volumes in VASP (1 atoms): 242 s on 16 vCPUs (Intel Xeon).", "r²SCAN+rVV10 single points on a crystal at several volumes in VASP (1 atoms): 82 s on 16 vCPUs (AMD EPYC).", "a search with the learned potential PET-MAD, 5 runs (48 atoms): 55 to 99 s each on 16 vCPUs (AMD EPYC).", "rev-vdW-DF2 relaxation of a slab in VASP, with the learned potential PET-MAD choosing the steps, 12 runs (48 atoms): 690 to 1,755 s each on 16 vCPUs (AMD EPYC, Intel Xeon).", "rev-vdW-DF2 single point on a slab in VASP, with Bader's charges by critic2, 6 runs (48 atoms): 437 to 1,047 s each on 16 vCPUs (AMD EPYC, Intel Xeon).", "RPBE, BEEF-vdW and r²SCAN+rVV10 single points on a slab in VASP, 5 runs (48 atoms): 1,880 to 4,190 s each on 16 vCPUs (AMD EPYC, Intel Xeon).", "rev-vdW-DF2 test for spin in VASP, 5 runs (48 atoms): 3,324 to 10,611 s each on 16 vCPUs (AMD EPYC, Intel Xeon).", "rev-vdW-DF2 relaxation of a molecule, and its single points in four functionals, in VASP, 2 runs (2 to 4 atoms): 132 to 197 s each on 16 vCPUs (AMD EPYC, Intel Xeon)."]}